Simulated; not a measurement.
{"material": "amorphous B₀.₆Ga₀.₄O₁.₅ on monolayer MoS₂", "family": "amorphous insulators on monolayer channels", "design": {"channel": "MoS2", "host": "B", "guest": "Ga", "share": 0.4, "nitrogen": 0}, "what": "band alignment of amorphous B₀.₆Ga₀.₄O₁.₅ and monolayer MoS₂, as the mean of 16 stacks", "method": "A stack is periodic, with one perfect trigonal prismatic sheet of 12 formula units between the two faces of a film of the insulator. The film was melted and quenched alone by the learned potential PET-MAD, with every mass set to 25 u, and four hydrogens on each face, which extra anions balance (two H₂O in an oxide). Restraints kept it within 21 Å, the anions apart, and each hydrogen on an anion near its face. That potential, with D3's dispersion, laid the sheet on the film and set the stack's height. Then r²SCAN+rVV10 relaxed its atoms for up to about eight steps at Γ, and r²SCAN at one other k-point lined up the sheet and the film's middle by the potentials at their atoms. The insulator's edges are medians over 6 cells of the glass alone, which PET-MAD quenched and r²SCAN relaxed. They are from PBE0 with 1/ε∞ of exact exchange, in one snapshot of PET-MAD's zero-point and 300 K vibrations. The sheet is cut from the 2H crystal, as r²SCAN+rVV10 relaxes that. Its edges are the free sheet's in HSE06, each moved as spin–orbit coupling moves r²SCAN's. The code is our DFT code, but for the crystal, the spin–orbit shifts and the glass's ε∞, which are VASP's. The optical permittivity is from r²SCAN in VASP.", "check_against_measurements": {"summary": "This method failed its check, against 20 barriers for holes by photoemission on MoS₂ and WS₂ of one or more layers. A change of insulator was 1.31 eV off (root mean square), where 0.5 was allowed and predicting no change gives 1.28. The values were 1.0 eV off, and the worst, one each of TiO₂ and ZnO, 2.5 eV. Three changes of channel on silica were 0.95 eV off, against 0.57. Six conduction edges by internal photoemission were from 0.4 eV too low to 1.4 eV too high. These figures are from before hydrogen was tethered to the anions in the melt. The channel's gap, which the barrier for electrons subtracts, is unchecked, as are the density, the permittivity and the bonds.", "properties": {}}, "caveats": ["The barriers rest on the dipoles of the film's faces, which the potential and the assumed amount of hydrogen set, and the standard errors leave that out. The potential feels no long-range field, and nothing keeps a film unpolarised. So a stack's barriers are for the film's middle, between faces whose own can differ by 2 eV. An insulator that is grown on a sheet may meet it quite differently, and its screening of the sheet's gap isn't included.", "A stack has a gap if r²SCAN gives it over 0.3 eV at its one k-point. The others are averaged in, and the mean is unsound if they are the majority.", "By our own rule, a cell is partly crystallised if its cations' strongest Bragg peak is over half a perfect crystal's. Glassy ones have 0.15 to 0.4 of it, and some lie between.", "The hybrid's gaps of these glasses can miss those of real films by about 2 eV either way. Silica's is 9.9 eV against a measured 8.9 (Afanas'ev and Stesmans, 2000).", "The quick quench leaves defects in some films, such as molecules of water, or silicon with under four anions."], "percent_of_stacks_with_a_gap": 100.0, "channel_gap_ev": 2.088, "values": {"electron_barrier_ev": 1.578, "hole_barrier_ev": 3.681, "insulator_gap_ev": 7.347, "density_g_cm3": 2.919, "optical_permittivity": 2.429}, "standard_errors_of_sampling": {"electron_barrier_ev": 0.129, "hole_barrier_ev": 0.114, "insulator_gap_ev": 0.144, "density_g_cm3": 0.048, "optical_permittivity": 0.036}, "standard_deviation_between_stacks_ev": 0.338, "with_the_glass_edges_from": {"r2scan": {"electron_barrier_ev": 0.567, "hole_barrier_ev": 1.515}, "hse06": {"electron_barrier_ev": 0.934, "hole_barrier_ev": 2.377}, "dielectric_dependent_pbe0_at_rest": {"electron_barrier_ev": 1.87, "hole_barrier_ev": 3.896}}, "partly_crystallised_but_counted_with_the_rest": {"stacks": "0 of 16", "cells_of_the_glass": "0 of 6"}, "estimate_for_four_sheets": {"how": "No such stack was calculated. Four free sheets' edges are placed by the potentials at their outermost sheet's atoms, in the monolayer's line-up. They are from a 6×6 k-mesh, which can widen the gap by about 0.1 eV.", "electron_barrier_ev": 1.586, "hole_barrier_ev": 4.221, "channel_gap_ev": 1.541}, "definitions": "The barrier for holes is the channel's valence edge less the insulator's, and that for electrons is the insulator's conduction edge less the channel's. By our own rule, the glass's valence edge passes over one filled level for every 20 anions, which in oxides usually puts it 0.2 to 0.7 eV under the highest, and with nitrogen can put it further. Its conduction edge passes over up to as many empty levels that are spread over fewer than ten atoms.", "run_times": ["r²SCAN and HSE06 on the channel in our DFT code, 2 runs (3 to 12 atoms): 8 to 30 s each on 16 vCPUs (AMD EPYC, Intel Xeon).", "melt, quench and vibrations of the glass with PET-MAD, 6 runs (125 atoms): 2,158 to 3,386 s each on 4 vCPUs (AMD EPYC).", "r²SCAN relaxation of the glass in our DFT code, 6 runs (125 atoms): 205 to 811 s each on 16 vCPUs (AMD EPYC, Intel Xeon).", "levels of the glass in our DFT code, once with HSE06 and twice with dielectric-dependent PBE0, 6 runs (125 atoms): 286 to 542 s each on 16 vCPUs (AMD EPYC).", "melt and quench of the film with PET-MAD, 16 runs (157 atoms): 2,192 to 3,874 s each on 4 vCPUs (AMD EPYC).", "relaxation of the sheet on the film with PET-MAD and D3, 16 runs (193 atoms): 557 to 1,065 s each on 4 vCPUs (AMD EPYC).", "r²SCAN+rVV10 relaxation of the stack in our DFT code, 16 runs (193 atoms): 68 to 177 s each on 16 vCPUs (AMD EPYC, Intel Xeon)."]}